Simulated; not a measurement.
{"material": "amorphous B₀.₇Y₀.₃O₁.₅ on 4H-SiC", "family": "amorphous insulators on GaN and silicon carbide", "design": {"channel": "4H-SiC", "host": "B", "guest": "Y", "share": 0.3, "nitrogen": 0}, "what": "one periodic stack of amorphous B₀.₇Y₀.₃O₁.₅ and 4H-SiC(0001), with two interfaces", "formula": "Y13B31C120H24O78Si120", "method": "Quenched from the melt with the learned potential PET-MAD, and partly relaxed in r²SCAN with the channel's inner planes held. The barriers use this stack's line-up, HSE06 edges for the channel, and dielectric-dependent PBE0 edges for the vibrating glass. The channel is two mirrored halves, whose backs are capped with hydrogen and face each other across a gap.", "check_against_measurements": {"summary": "Barriers for holes were compared with 18 photoemission values from three groups, mostly of simple oxides on GaN. A change of insulator within one group's values was 0.63 eV off, against 1.03 eV for predicting no change, but among the metal oxides alone it was hardly better than predicting no change. Barriers for electrons failed the same check (1.6 eV off, no better than no change), and oxynitrides, the interface's own dipole and the other properties are unchecked.", "properties": {"barrier for holes": {"bar": "missed, with an error in a change of 0.63 eV, where 0.5 was allowed and predicting no change gives 1.03", "least_change_taken_as_resolved": "0.65 eV"}}, "failed": {"barrier for electrons": "an error in a change of 1.63 eV, against a bar of 0.50 and 1.60 for predicting no change"}}, "known_limit": "Against 12 measured cases on GaN and SiC, ten of this method's conduction edges were within about 0.8 eV, as often high as low. MgO's was about 3 eV too low, and that of an oxide of Al and Ti 1.5 eV too high. So a change in the barrier for electrons between insulators was no better than predicting none.", "caveats": ["By our own rule, a cell is partly crystallised if its cations' strongest Bragg peak is over half a perfect crystal's. Glassy ones have 0.15 to 0.4 of it, and some lie between.", "The hybrid's gaps of these glasses can miss those of real films by about 2 eV either way. Silica's is 9.9 eV against a measured 8.9 (Afanas'ev and Stesmans, 2000), and MgO's barriers on GaN are 2.3 eV for holes and 0.1 for electrons, against a measured 1.2 and 2.8 (Supardan and colleagues, 2019)."], "quench_ps": 13.8, "partly_crystallised": false, "strongest_bragg_peak_of_the_cations": 0.184, "barriers_ev": {"electrons": 2.14, "holes": 2.824}, "r2scan_gap_at_one_k_point_ev": 3.127, "largest_force_left_ev_angstrom": 0.654, "structure_from_learned_potential": {"lattice_angstrom": [[9.228, 5.328, 0.0], [-9.228, 5.328, 0.0], [0.0, 0.0, 45.681]], "sites_fractional": [["Si", 0.0057, 0.5073, 0.6001], ["Si", 0.1649, 0.8299, 0.5999], ["Si", 0.9934, 0.9978, 0.6001], ["Si", 0.1723, 0.3379, 0.6019], ["Si", 0.3401, 0.6687, 0.5985], ["Si", 0.3292, 0.1654, 0.6011], ["Si", 0.5048, 0.5031, 0.5999], ["Si", 0.6629, 0.8362, 0.5987], ["Si", 0.4982, 0.0008, 0.5993], ["Si", 0.6747, 0.3292, 0.6024], ["Si", 0.8272, 0.6639, 0.5992], ["Si", 0.8337, 0.1703, 0.6009], ["C", 0.1722, 0.6687, 0.5856], ["C", 0.3299, 0.0, 0.5867], ["C", 0.1637, 0.166, 0.5872], ["C", 0.3379, 0.501, 0.5859], ["C", 0.4992, 0.8364, 0.5846], ["C", 0.5035, 0.3324, 0.5887], ["C", 0.6658, 0.6696, 0.5852], ["C", 0.8311, 0.0023, 0.5862], ["C", 0.6665, 0.1653, 0.5858], ["C", 0.8344, 0.4998, 0.5865], ["C", 0.9974, 0.8317, 0.5869], ["C", 0.0034, 0.3374, 0.5876], ["Si", 0.1677, 0.6669, 0.5446], ["Si", 0.3324, 0.0, 0.5451], ["Si", 0.1659, 0.1666, 0.5454], ["Si", 0.3341, 0.4999, 0.5448], ["Si", 0.4998, 0.834, 0.5441], ["Si", 0.5009, 0.3329, 0.5458], ["Si", 0.6662, 0.6671, 0.5444], ["Si", 0.8328, 0.0008, 0.5449], ["Si", 0.6668, 0.1667, 0.5449], ["Si", 0.8331, 0.4993, 0.5451], ["Si", 0.9995, 0.8331, 0.5451], ["Si", 0.0007, 0.3342, 0.5456], ["C", 0.1667, 0.5, 0.5311], ["C", 0.3333, 0.8333, 0.5311], ["C", 0.1667, 1.0, 0.5311], ["C", 0.3333, 0.3333, 0.5311], ["C", 0.5, 0.6667, 0.5311], ["C", 0.5, 0.1667, 0.5311], ["C", 0.6667, 0.5, 0.5311], ["C", 0.8333, 0.8333, 0.5311], ["C", 0.6667, 1.0, 0.5311], ["C", 0.8333, 0.3333, 0.5311], ["C", 0.0, 0.6667, 0.5311], ["C", 0.0, 0.1667, 0.5311], ["Si", 0.1667, 0.5, 0.4897], ["Si", 0.3333, 0.8333, 0.4897], ["Si", 0.1667, 1.0, 0.4897], ["Si", 0.3333, 0.3333, 0.4897], ["Si", 0.5, 0.6667, 0.4897], ["Si", 0.5, 0.1667, 0.4897], ["Si", 0.6667, 0.5, 0.4897], ["Si", 0.8333, 0.8333, 0.4897], ["Si", 0.6667, 1.0, 0.4897], ["Si", 0.8333, 0.3333, 0.4897], ["Si", 0.0, 0.6667, 0.4897], ["Si", 0.0, 0.1667, 0.4897], ["C", 0.1667, 0.6667, 0.4759], ["C", 0.3333, 0.0, 0.4759], ["C", 0.1667, 0.1667, 0.4759], ["C", 0.3333, 0.5, 0.4759], ["C", 0.5, 0.8333, 0.4759], ["C", 0.5, 0.3333, 0.4759], ["C", 0.6667, 0.6667, 0.4759], ["C", 0.8333, 0.0, 0.4759], ["C", 0.6667, 0.1667, 0.4759], ["C", 0.8333, 0.5, 0.4759], ["C", 0.0, 0.8333, 0.4759], ["C", 0.0, 0.3333, 0.4759], ["Si", 0.1667, 0.6667, 0.4345], ["Si", 0.3333, 0.0, 0.4345], ["Si", 0.1667, 0.1667, 0.4345], ["Si", 0.3333, 0.5, 0.4345], ["Si", 0.5, 0.8333, 0.4345], ["Si", 0.5, 0.3333, 0.4345], ["Si", 0.6667, 0.6667, 0.4345], ["Si", 0.8333, 0.0, 0.4345], ["Si", 0.6667, 0.1667, 0.4345], ["Si", 0.8333, 0.5, 0.4345], ["Si", 0.0, 0.8333, 0.4345], ["Si", 0.0, 0.3333, 0.4345], ["C", 1.0, 0.5, 0.4209], ["C", 0.1667, 0.8333, 0.4209], ["C", 0.0, 0.0, 0.4209], ["C", 0.1667, 0.3333, 0.4209], ["C", 0.3333, 0.6667, 0.4209], ["C", 0.3333, 0.1667, 0.4209], ["C", 0.5, 0.5, 0.4209], ["C", 0.6667, 0.8333, 0.4209], ["C", 0.5, 1.0, 0.4209], ["C", 0.6667, 0.3333, 0.4209], ["C", 0.8333, 0.6667, 0.4209], ["C", 0.8333, 0.1667, 0.4209], ["Si", 1.0, 0.5, 0.3794], ["Si", 0.1667, 0.8333, 0.3794], ["Si", 0.0, 0.0, 0.3794], ["Si", 0.1667, 0.3333, 0.3794], ["Si", 0.3333, 0.6667, 0.3794], ["Si", 0.3333, 0.1667, 0.3794], ["Si", 0.5, 0.5, 0.3794], ["Si", 0.6667, 0.8333, 0.3794], ["Si", 0.5, 1.0, 0.3794], ["Si", 0.6667, 0.3333, 0.3794], ["Si", 0.8333, 0.6667, 0.3794], ["Si", 0.8333, 0.1667, 0.3794], ["C", 0.1667, 0.6667, 0.3656], ["C", 0.3333, 0.0, 0.3656], ["C", 0.1667, 0.1667, 0.3656], ["C", 0.3333, 0.5, 0.3656], ["C", 0.5, 0.8333, 0.3656], ["C", 0.5, 0.3333, 0.3656], ["C", 0.6667, 0.6667, 0.3656], ["C", 0.8333, 0.0, 0.3656], ["C", 0.6667, 0.1667, 0.3656], ["C", 0.8333, 0.5, 0.3656], ["C", 0.0, 0.8333, 0.3656], ["C", 0.0, 0.3333, 0.3656], ["H", 0.1667, 0.6667, 0.3422], ["H", 0.3333, 0.0, 0.3422], ["H", 0.1667, 0.1667, 0.3422], ["H", 0.3333, 0.5, 0.3422], ["H", 0.5, 0.8333, 0.3422], ["H", 0.5, 0.3333, 0.3422], ["H", 0.6667, 0.6667, 0.3422], ["H", 0.8333, 0.0, 0.3422], ["H", 0.6667, 0.1667, 0.3422], ["H", 0.8333, 0.5, 0.3422], ["H", 0.0, 0.8333, 0.3422], ["H", 0.0, 0.3333, 0.3422], ["Si", 0.9987, 0.5013, 0.0001], ["Si", 0.1727, 0.8382, 0.9999], ["Si", 0.9962, 0.9946, 1.0], ["Si", 0.1642, 0.3323, 0.9989], ["Si", 0.3381, 0.6707, 0.9996], ["Si", 0.3312, 0.1626, 0.0015], ["Si", 0.4988, 0.5006, 0.9989], ["Si", 0.6665, 0.8345, 0.0025], ["Si", 0.5083, 0.0066, 0.0008], ["Si", 0.667, 0.3364, 0.9996], ["Si", 0.8359, 0.6688, 0.0013], ["Si", 0.8286, 0.1671, 0.9998], ["C", 0.1698, 0.6697, 0.0127], ["C", 0.3378, 0.9999, 0.0144], ["C", 0.1632, 0.1638, 0.013], ["C", 0.3326, 0.5012, 0.0129], ["C", 0.5009, 0.8362, 0.0144], ["C", 0.4973, 0.333, 0.0133], ["C", 0.6671, 0.6666, 0.014], ["C", 0.8345, 0.0023, 0.0139], ["C", 0.6683, 0.1715, 0.0149], ["C", 0.8331, 0.5023, 0.0141], ["C", 0.0039, 0.834, 0.0141], ["C", 0.9978, 0.3327, 0.013], ["Si", 0.1674, 0.6674, 0.0547], ["Si", 0.3343, 0.9998, 0.0555], ["Si", 0.1656, 0.1662, 0.0548], ["Si", 0.3331, 0.5002, 0.0546], ["Si", 0.4997, 0.8337, 0.0555], ["Si", 0.4995, 0.3334, 0.0548], ["Si", 0.6664, 0.6661, 0.0553], ["Si", 0.834, 0.001, 0.0553], ["Si", 0.6671, 0.1678, 0.0555], ["Si", 0.8331, 0.5002, 0.0552], ["Si", 0.001, 0.8335, 0.0554], ["Si", 0.9993, 0.333, 0.0547], ["C", 0.1667, 0.5, 0.0688], ["C", 0.3333, 0.8333, 0.0688], ["C", 0.1667, 1.0, 0.0688], ["C", 0.3333, 0.3333, 0.0688], ["C", 0.5, 0.6667, 0.0688], ["C", 0.5, 0.1667, 0.0688], ["C", 0.6667, 0.5, 0.0688], ["C", 0.8333, 0.8333, 0.0688], ["C", 0.6667, 1.0, 0.0688], ["C", 0.8333, 0.3333, 0.0688], ["C", 0.0, 0.6667, 0.0688], ["C", 0.0, 0.1667, 0.0688], ["Si", 0.1667, 0.5, 0.1102], ["Si", 0.3333, 0.8333, 0.1102], ["Si", 0.1667, 1.0, 0.1102], ["Si", 0.3333, 0.3333, 0.1102], ["Si", 0.5, 0.6667, 0.1102], ["Si", 0.5, 0.1667, 0.1102], ["Si", 0.6667, 0.5, 0.1102], ["Si", 0.8333, 0.8333, 0.1102], ["Si", 0.6667, 1.0, 0.1102], ["Si", 0.8333, 0.3333, 0.1102], ["Si", 0.0, 0.6667, 0.1102], ["Si", 0.0, 0.1667, 0.1102], ["C", 0.1667, 0.6667, 0.124], ["C", 0.3333, 0.0, 0.124], ["C", 0.1667, 0.1667, 0.124], ["C", 0.3333, 0.5, 0.124], ["C", 0.5, 0.8333, 0.124], ["C", 0.5, 0.3333, 0.124], ["C", 0.6667, 0.6667, 0.124], ["C", 0.8333, 0.0, 0.124], ["C", 0.6667, 0.1667, 0.124], ["C", 0.8333, 0.5, 0.124], ["C", 0.0, 0.8333, 0.124], ["C", 0.0, 0.3333, 0.124], ["Si", 0.1667, 0.6667, 0.1654], ["Si", 0.3333, 0.0, 0.1654], ["Si", 0.1667, 0.1667, 0.1654], ["Si", 0.3333, 0.5, 0.1654], ["Si", 0.5, 0.8333, 0.1654], ["Si", 0.5, 0.3333, 0.1654], ["Si", 0.6667, 0.6667, 0.1654], ["Si", 0.8333, 0.0, 0.1654], ["Si", 0.6667, 0.1667, 0.1654], ["Si", 0.8333, 0.5, 0.1654], ["Si", 0.0, 0.8333, 0.1654], ["Si", 0.0, 0.3333, 0.1654], ["C", 1.0, 0.5, 0.179], ["C", 0.1667, 0.8333, 0.179], ["C", 0.0, 0.0, 0.179], ["C", 0.1667, 0.3333, 0.179], ["C", 0.3333, 0.6667, 0.179], ["C", 0.3333, 0.1667, 0.179], ["C", 0.5, 0.5, 0.179], ["C", 0.6667, 0.8333, 0.179], ["C", 0.5, 1.0, 0.179], ["C", 0.6667, 0.3333, 0.179], ["C", 0.8333, 0.6667, 0.179], ["C", 0.8333, 0.1667, 0.179], ["Si", 1.0, 0.5, 0.2205], ["Si", 0.1667, 0.8333, 0.2205], ["Si", 0.0, 0.0, 0.2205], ["Si", 0.1667, 0.3333, 0.2205], ["Si", 0.3333, 0.6667, 0.2205], ["Si", 0.3333, 0.1667, 0.2205], ["Si", 0.5, 0.5, 0.2205], ["Si", 0.6667, 0.8333, 0.2205], ["Si", 0.5, 1.0, 0.2205], ["Si", 0.6667, 0.3333, 0.2205], ["Si", 0.8333, 0.6667, 0.2205], ["Si", 0.8333, 0.1667, 0.2205], ["C", 0.1667, 0.6667, 0.2343], ["C", 0.3333, 0.0, 0.2343], ["C", 0.1667, 0.1667, 0.2343], ["C", 0.3333, 0.5, 0.2343], ["C", 0.5, 0.8333, 0.2343], ["C", 0.5, 0.3333, 0.2343], ["C", 0.6667, 0.6667, 0.2343], ["C", 0.8333, 0.0, 0.2343], ["C", 0.6667, 0.1667, 0.2343], ["C", 0.8333, 0.5, 0.2343], ["C", 0.0, 0.8333, 0.2343], ["C", 0.0, 0.3333, 0.2343], ["H", 0.1667, 0.6667, 0.2577], ["H", 0.3333, 0.0, 0.2577], ["H", 0.1667, 0.1667, 0.2577], ["H", 0.3333, 0.5, 0.2577], ["H", 0.5, 0.8333, 0.2577], ["H", 0.5, 0.3333, 0.2577], ["H", 0.6667, 0.6667, 0.2577], ["H", 0.8333, 0.0, 0.2577], ["H", 0.6667, 0.1667, 0.2577], ["H", 0.8333, 0.5, 0.2577], ["H", 0.0, 0.8333, 0.2577], ["H", 0.0, 0.3333, 0.2577], ["O", 0.8989, 0.3182, 0.8593], ["O", 0.0237, 0.5426, 0.6354], ["B", 0.3967, 0.672, 0.9358], ["O", 0.6124, 0.6264, 0.8437], ["O", 0.0978, 0.3488, 0.6918], ["Y", 0.0866, 0.1511, 0.7175], ["B", 0.5017, 0.0403, 0.6631], ["O", 0.9256, 0.0328, 0.7507], ["O", 0.9497, 0.7408, 0.7281], ["O", 0.6601, 0.3095, 0.7282], ["B", 0.0005, 0.3409, 0.878], ["O", 0.4667, 0.5112, 0.7173], ["O", 0.9589, 0.6534, 0.9001], ["O", 0.5328, 0.2169, 0.9107], ["B", 0.7622, 0.2392, 0.6548], ["Y", 0.6144, 0.4517, 0.9318], ["B", 0.5854, 0.6264, 0.7288], ["B", 0.6675, 0.5638, 0.6501], ["O", 0.7961, 0.1505, 0.964], ["O", 0.1245, 0.0566, 0.6731], ["O", 0.485, 0.9899, 0.6344], ["O", 0.6646, 0.8423, 0.9672], ["O", 0.448, 0.7165, 0.8503], ["O", 0.313, 0.1279, 0.9662], ["O", 0.4974, 0.7561, 0.6781], ["O", 0.8576, 0.7989, 0.7707], ["B", 0.8379, 0.7181, 0.7447], ["O", 0.5997, 0.1301, 0.8702], ["Y", 0.2667, 0.7328, 0.8352], ["O", 0.3895, 0.9975, 0.6809], ["O", 0.6127, 0.7621, 0.7329], ["O", 0.2364, 0.3072, 0.7502], ["Y", 0.665, 0.9459, 0.7067], ["O", 0.2408, 0.7646, 0.7438], ["B", 0.2598, 0.1673, 0.6625], ["O", 0.201, 0.3544, 0.6364], ["Y", 0.4379, 0.2825, 0.7255], ["O", 0.6692, 0.3437, 0.9646], ["O", 0.6355, 0.8288, 0.6343], ["Y", 0.833, 0.5229, 0.7033], ["O", 0.6457, 0.1227, 0.6727], ["B", 0.9146, 0.3422, 0.7463], ["O", 0.5299, 0.5198, 0.6365], ["Y", 0.0881, 0.5991, 0.9263], ["B", 0.8719, 0.8222, 0.9521], ["B", 0.5667, 0.1993, 0.8484], ["O", 0.3295, 0.2779, 0.682], ["O", 0.1613, 0.491, 0.8299], ["O", 0.4854, 0.5818, 0.7884], ["O", 0.361, 0.4611, 0.8471], ["Y", 0.9051, 0.4178, 0.8184], ["O", 0.6495, 0.5383, 0.8886], ["O", 0.8311, 0.1825, 0.6362], ["Y", 0.2012, 0.8748, 0.7085], ["B", 0.3045, 0.0547, 0.8432], ["O", 0.8414, 0.6904, 0.9646], ["O", 0.7018, 0.5997, 0.7384], ["O", 0.3516, 0.688, 0.9634], ["B", 0.0724, 0.6728, 0.6503], ["O", 0.1293, 0.3306, 0.8693], ["O", 0.2901, 0.0248, 0.9207], ["O", 0.9396, 0.3795, 0.774], ["O", 0.2345, 0.0713, 0.7282], ["B", 0.6683, 0.1848, 0.7322], ["Y", 0.201, 0.3494, 0.9194], ["B", 0.4219, 0.6507, 0.7845], ["B", 0.2876, 0.2816, 0.7744], ["O", 0.3171, 0.1564, 0.6368], ["O", 0.5331, 0.024, 0.9646], ["O", 0.8097, 0.2036, 0.7365], ["O", 0.2888, 0.5845, 0.9171], ["O", 0.4284, 0.1913, 0.8456], ["O", 0.3613, 0.2819, 0.915], ["Y", 0.9601, 0.7624, 0.8126], ["B", 0.9252, 0.9511, 0.7715], ["O", 0.7962, 0.6442, 0.6346], ["O", 0.8902, 0.0037, 0.6851], ["O", 0.5338, 0.7391, 0.9242], ["O", 0.308, 0.9372, 0.8506], ["O", 0.3695, 0.6758, 0.6347], ["Y", 0.566, 0.428, 0.8111], ["B", 0.6651, 0.0964, 0.9498], ["O", 0.0507, 0.6739, 0.6793], ["O", 0.6997, 0.3164, 0.6375], ["O", 0.0118, 0.3802, 0.9069], ["O", 0.9931, 0.9928, 0.7998], ["B", 0.9801, 0.0109, 0.6637], ["O", 0.1905, 0.864, 0.9626], ["B", 0.6595, 0.7975, 0.9393], ["O", 0.5034, 0.5082, 0.9635], ["B", 0.1294, 0.0967, 0.8104], ["O", 0.1587, 0.3248, 0.964], ["O", 0.0292, 0.6544, 0.8494], ["O", 0.9557, 0.9793, 0.6349], ["B", 0.387, 0.1718, 0.9145], ["O", 0.8505, 0.7117, 0.8598], ["O", 0.9691, 0.9548, 0.9638], ["B", 0.2144, 0.426, 0.8469], ["B", 0.9495, 0.6702, 0.8716], ["O", 0.2064, 0.2328, 0.8008], ["O", 0.7842, 0.8074, 0.9282], ["O", 0.9843, 0.4392, 0.7228], ["B", 0.5048, 0.7642, 0.649], ["O", 0.6598, 0.2857, 0.828], ["O", 0.6651, 0.0973, 0.9193], ["O", 0.1465, 0.8046, 0.6355], ["O", 0.9962, 0.5116, 0.9654], ["B", 0.9848, 0.3709, 0.6952], ["B", 0.2631, 0.0029, 0.9502], ["B", 0.4707, 0.6068, 0.8477], ["O", 0.562, 0.0473, 0.7319], ["B", 0.7018, 0.6263, 0.8663], ["O", 0.868, 0.3439, 0.6779], ["B", 0.2351, 0.7457, 0.7716], ["B", 0.5996, 0.1421, 0.8997], ["O", 0.6698, 0.5303, 0.6776], ["Y", 0.3328, 0.4866, 0.6738], ["O", 0.151, 0.749, 0.7939], ["O", 0.1722, 0.0371, 0.8324], ["O", 0.7979, 0.5475, 0.8056], ["O", 0.4254, 0.2987, 0.7756], ["O", 0.3525, 0.7211, 0.786]]}, "structure_after_r2scan": {"lattice_angstrom": [[9.228, 5.328, 0.0], [-9.228, 5.328, 0.0], [0.0, 0.0, 45.681]], "sites_fractional": [["Si", 0.0045, 0.5048, 0.5995], ["Si", 0.1643, 0.828, 0.5997], ["Si", 0.9931, 0.9956, 0.5997], ["Si", 0.1711, 0.3351, 0.6014], ["Si", 0.3407, 0.6667, 0.5994], ["Si", 0.3271, 0.1615, 0.6005], ["Si", 0.5037, 0.4997, 0.5996], ["Si", 0.6633, 0.834, 0.5987], ["Si", 0.4973, 0.9991, 0.5999], ["Si", 0.6747, 0.3263, 0.6021], ["Si", 0.8263, 0.6611, 0.5991], ["Si", 0.8337, 0.1675, 0.6003], ["C", 0.1727, 0.6668, 0.5858], ["C", 0.3299, 0.9976, 0.5866], ["C", 0.1629, 0.1641, 0.5868], ["C", 0.3373, 0.4994, 0.5861], ["C", 0.4989, 0.8349, 0.5854], ["C", 0.5024, 0.3294, 0.5889], ["C", 0.6653, 0.6674, 0.5853], ["C", 0.831, 1.0, 0.586], ["C", 0.6657, 0.1624, 0.5859], ["C", 0.8334, 0.4977, 0.5864], ["C", 0.9968, 0.8294, 0.5869], ["C", 0.0027, 0.3354, 0.5874], ["Si", 0.1683, 0.6667, 0.5447], ["Si", 0.3325, 0.9994, 0.545], ["Si", 0.1656, 0.1661, 0.5452], ["Si", 0.3341, 0.5, 0.5449], ["Si", 0.4996, 0.8338, 0.5445], ["Si", 0.5008, 0.3323, 0.5458], ["Si", 0.6662, 0.6669, 0.5444], ["Si", 0.8326, 0.0002, 0.5448], ["Si", 0.6663, 0.1659, 0.5449], ["Si", 0.8329, 0.4989, 0.545], ["Si", 0.9993, 0.8325, 0.545], ["Si", 0.0006, 0.3338, 0.5455], ["C", 0.1667, 0.5, 0.5311], ["C", 0.3333, 0.8333, 0.5311], ["C", 0.1667, 1.0, 0.5311], ["C", 0.3333, 0.3333, 0.5311], ["C", 0.5, 0.6667, 0.5311], ["C", 0.5, 0.1667, 0.5311], ["C", 0.6667, 0.5, 0.5311], ["C", 0.8333, 0.8333, 0.5311], ["C", 0.6667, 1.0, 0.5311], ["C", 0.8333, 0.3333, 0.5311], ["C", 0.0, 0.6667, 0.5311], ["C", 0.0, 0.1667, 0.5311], ["Si", 0.1667, 0.5, 0.4897], ["Si", 0.3333, 0.8333, 0.4897], ["Si", 0.1667, 1.0, 0.4897], ["Si", 0.3333, 0.3333, 0.4897], ["Si", 0.5, 0.6667, 0.4897], ["Si", 0.5, 0.1667, 0.4897], ["Si", 0.6667, 0.5, 0.4897], ["Si", 0.8333, 0.8333, 0.4897], ["Si", 0.6667, 1.0, 0.4897], ["Si", 0.8333, 0.3333, 0.4897], ["Si", 0.0, 0.6667, 0.4897], ["Si", 0.0, 0.1667, 0.4897], ["C", 0.1667, 0.6667, 0.4759], ["C", 0.3333, 0.0, 0.4759], ["C", 0.1667, 0.1667, 0.4759], ["C", 0.3333, 0.5, 0.4759], ["C", 0.5, 0.8333, 0.4759], ["C", 0.5, 0.3333, 0.4759], ["C", 0.6667, 0.6667, 0.4759], ["C", 0.8333, 0.0, 0.4759], ["C", 0.6667, 0.1667, 0.4759], ["C", 0.8333, 0.5, 0.4759], ["C", 0.0, 0.8333, 0.4759], ["C", 0.0, 0.3333, 0.4759], ["Si", 0.1667, 0.6667, 0.4345], ["Si", 0.3333, 0.0, 0.4345], ["Si", 0.1667, 0.1667, 0.4345], ["Si", 0.3333, 0.5, 0.4345], ["Si", 0.5, 0.8333, 0.4345], ["Si", 0.5, 0.3333, 0.4345], ["Si", 0.6667, 0.6667, 0.4345], ["Si", 0.8333, 0.0, 0.4345], ["Si", 0.6667, 0.1667, 0.4345], ["Si", 0.8333, 0.5, 0.4345], ["Si", 0.0, 0.8333, 0.4345], ["Si", 0.0, 0.3333, 0.4345], ["C", 1.0, 0.5, 0.4209], ["C", 0.1667, 0.8333, 0.4209], ["C", 0.0, 0.0, 0.4209], ["C", 0.1667, 0.3333, 0.4209], ["C", 0.3333, 0.6667, 0.4209], ["C", 0.3333, 0.1667, 0.4209], ["C", 0.5, 0.5, 0.4209], ["C", 0.6667, 0.8333, 0.4209], ["C", 0.5, 1.0, 0.4209], ["C", 0.6667, 0.3333, 0.4209], ["C", 0.8333, 0.6667, 0.4209], ["C", 0.8333, 0.1667, 0.4209], ["Si", 1.0, 0.5, 0.3794], ["Si", 0.1667, 0.8333, 0.3794], ["Si", 0.0, 0.0, 0.3794], ["Si", 0.1667, 0.3333, 0.3794], ["Si", 0.3333, 0.6667, 0.3794], ["Si", 0.3333, 0.1667, 0.3794], ["Si", 0.5, 0.5, 0.3794], ["Si", 0.6667, 0.8333, 0.3794], ["Si", 0.5, 1.0, 0.3794], ["Si", 0.6667, 0.3333, 0.3794], ["Si", 0.8333, 0.6667, 0.3794], ["Si", 0.8333, 0.1667, 0.3794], ["C", 0.1667, 0.6667, 0.3656], ["C", 0.3333, 0.0, 0.3656], ["C", 0.1667, 0.1667, 0.3656], ["C", 0.3333, 0.5, 0.3656], ["C", 0.5, 0.8333, 0.3656], ["C", 0.5, 0.3333, 0.3656], ["C", 0.6667, 0.6667, 0.3656], ["C", 0.8333, 0.0, 0.3656], ["C", 0.6667, 0.1667, 0.3656], ["C", 0.8333, 0.5, 0.3656], ["C", 0.0, 0.8333, 0.3656], ["C", 0.0, 0.3333, 0.3656], ["H", 0.1667, 0.6667, 0.3422], ["H", 0.3333, 0.0, 0.3422], ["H", 0.1667, 0.1667, 0.3422], ["H", 0.3333, 0.5, 0.3422], ["H", 0.5, 0.8333, 0.3422], ["H", 0.5, 0.3333, 0.3422], ["H", 0.6667, 0.6667, 0.3422], ["H", 0.8333, 0.0, 0.3422], ["H", 0.6667, 0.1667, 0.3422], ["H", 0.8333, 0.5, 0.3422], ["H", 0.0, 0.8333, 0.3422], ["H", 0.0, 0.3333, 0.3422], ["Si", 0.9975, 0.501, 0.9992], ["Si", 0.1719, 0.838, 0.9999], ["Si", 0.9968, 0.9955, 0.0002], ["Si", 0.1631, 0.3319, 0.9994], ["Si", 0.3365, 0.6684, 0.9991], ["Si", 0.3306, 0.1626, 0.0013], ["Si", 0.4976, 0.4993, 0.9989], ["Si", 0.6653, 0.8335, 0.0021], ["Si", 0.5071, 0.0055, 0.0007], ["Si", 0.6662, 0.3357, 0.9994], ["Si", 0.8353, 0.6695, 0.0009], ["Si", 0.828, 0.1662, 1.0], ["C", 0.169, 0.6688, 0.0121], ["C", 0.3374, 0.0002, 0.0143], ["C", 0.1636, 0.1642, 0.0132], ["C", 0.3318, 0.5003, 0.0129], ["C", 0.4995, 0.8347, 0.014], ["C", 0.4969, 0.3324, 0.0132], ["C", 0.6662, 0.6662, 0.0138], ["C", 0.8336, 0.0013, 0.0138], ["C", 0.6676, 0.1708, 0.0148], ["C", 0.8326, 0.5024, 0.0136], ["C", 0.0034, 0.8339, 0.014], ["C", 0.9969, 0.333, 0.0129], ["Si", 0.1673, 0.6671, 0.0545], ["Si", 0.3344, 0.9998, 0.0554], ["Si", 0.1656, 0.166, 0.0549], ["Si", 0.333, 0.5001, 0.0546], ["Si", 0.4993, 0.8333, 0.0553], ["Si", 0.4994, 0.3331, 0.0547], ["Si", 0.6662, 0.6659, 0.0551], ["Si", 0.8339, 0.0008, 0.0552], ["Si", 0.6669, 0.1678, 0.0554], ["Si", 0.8329, 0.5003, 0.0549], ["Si", 0.0009, 0.8333, 0.0553], ["Si", 0.9989, 0.333, 0.0546], ["C", 0.1667, 0.5, 0.0688], ["C", 0.3333, 0.8333, 0.0688], ["C", 0.1667, 1.0, 0.0688], ["C", 0.3333, 0.3333, 0.0688], ["C", 0.5, 0.6667, 0.0688], ["C", 0.5, 0.1667, 0.0688], ["C", 0.6667, 0.5, 0.0688], ["C", 0.8333, 0.8333, 0.0688], ["C", 0.6667, 1.0, 0.0688], ["C", 0.8333, 0.3333, 0.0688], ["C", 0.0, 0.6667, 0.0688], ["C", 0.0, 0.1667, 0.0688], ["Si", 0.1667, 0.5, 0.1102], ["Si", 0.3333, 0.8333, 0.1102], ["Si", 0.1667, 1.0, 0.1102], ["Si", 0.3333, 0.3333, 0.1102], ["Si", 0.5, 0.6667, 0.1102], ["Si", 0.5, 0.1667, 0.1102], ["Si", 0.6667, 0.5, 0.1102], ["Si", 0.8333, 0.8333, 0.1102], ["Si", 0.6667, 1.0, 0.1102], ["Si", 0.8333, 0.3333, 0.1102], ["Si", 0.0, 0.6667, 0.1102], ["Si", 0.0, 0.1667, 0.1102], ["C", 0.1667, 0.6667, 0.124], ["C", 0.3333, 0.0, 0.124], ["C", 0.1667, 0.1667, 0.124], ["C", 0.3333, 0.5, 0.124], ["C", 0.5, 0.8333, 0.124], ["C", 0.5, 0.3333, 0.124], ["C", 0.6667, 0.6667, 0.124], ["C", 0.8333, 0.0, 0.124], ["C", 0.6667, 0.1667, 0.124], ["C", 0.8333, 0.5, 0.124], ["C", 0.0, 0.8333, 0.124], ["C", 0.0, 0.3333, 0.124], ["Si", 0.1667, 0.6667, 0.1654], ["Si", 0.3333, 0.0, 0.1654], ["Si", 0.1667, 0.1667, 0.1654], ["Si", 0.3333, 0.5, 0.1654], ["Si", 0.5, 0.8333, 0.1654], ["Si", 0.5, 0.3333, 0.1654], ["Si", 0.6667, 0.6667, 0.1654], ["Si", 0.8333, 0.0, 0.1654], ["Si", 0.6667, 0.1667, 0.1654], ["Si", 0.8333, 0.5, 0.1654], ["Si", 0.0, 0.8333, 0.1654], ["Si", 0.0, 0.3333, 0.1654], ["C", 1.0, 0.5, 0.179], ["C", 0.1667, 0.8333, 0.179], ["C", 0.0, 0.0, 0.179], ["C", 0.1667, 0.3333, 0.179], ["C", 0.3333, 0.6667, 0.179], ["C", 0.3333, 0.1667, 0.179], ["C", 0.5, 0.5, 0.179], ["C", 0.6667, 0.8333, 0.179], ["C", 0.5, 1.0, 0.179], ["C", 0.6667, 0.3333, 0.179], ["C", 0.8333, 0.6667, 0.179], ["C", 0.8333, 0.1667, 0.179], ["Si", 1.0, 0.5, 0.2205], ["Si", 0.1667, 0.8333, 0.2205], ["Si", 0.0, 0.0, 0.2205], ["Si", 0.1667, 0.3333, 0.2205], ["Si", 0.3333, 0.6667, 0.2205], ["Si", 0.3333, 0.1667, 0.2205], ["Si", 0.5, 0.5, 0.2205], ["Si", 0.6667, 0.8333, 0.2205], ["Si", 0.5, 1.0, 0.2205], ["Si", 0.6667, 0.3333, 0.2205], ["Si", 0.8333, 0.6667, 0.2205], ["Si", 0.8333, 0.1667, 0.2205], ["C", 0.1667, 0.6667, 0.2343], ["C", 0.3333, 0.0, 0.2343], ["C", 0.1667, 0.1667, 0.2343], ["C", 0.3333, 0.5, 0.2343], ["C", 0.5, 0.8333, 0.2343], ["C", 0.5, 0.3333, 0.2343], ["C", 0.6667, 0.6667, 0.2343], ["C", 0.8333, 0.0, 0.2343], ["C", 0.6667, 0.1667, 0.2343], ["C", 0.8333, 0.5, 0.2343], ["C", 0.0, 0.8333, 0.2343], ["C", 0.0, 0.3333, 0.2343], ["H", 0.1667, 0.6667, 0.2577], ["H", 0.3333, 0.0, 0.2577], ["H", 0.1667, 0.1667, 0.2577], ["H", 0.3333, 0.5, 0.2577], ["H", 0.5, 0.8333, 0.2577], ["H", 0.5, 0.3333, 0.2577], ["H", 0.6667, 0.6667, 0.2577], ["H", 0.8333, 0.0, 0.2577], ["H", 0.6667, 0.1667, 0.2577], ["H", 0.8333, 0.5, 0.2577], ["H", 0.0, 0.8333, 0.2577], ["H", 0.0, 0.3333, 0.2577], ["O", 0.9064, 0.2804, 0.8569], ["O", 0.0196, 0.5389, 0.6349], ["B", 0.3981, 0.6492, 0.9365], ["O", 0.6247, 0.5838, 0.8436], ["O", 0.0942, 0.3294, 0.6918], ["Y", 0.0848, 0.1359, 0.7177], ["B", 0.5065, 0.047, 0.6638], ["O", 0.9025, 0.9966, 0.7477], ["O", 0.9527, 0.716, 0.7306], ["O", 0.67, 0.2972, 0.7264], ["B", 0.0075, 0.3109, 0.8761], ["O", 0.4588, 0.48, 0.7165], ["O", 0.0177, 0.6519, 0.8913], ["O", 0.539, 0.2084, 0.9087], ["B", 0.7649, 0.2332, 0.6542], ["Y", 0.6078, 0.4436, 0.9316], ["B", 0.5667, 0.5892, 0.7303], ["B", 0.6651, 0.5549, 0.6499], ["O", 0.7954, 0.1479, 0.9642], ["O", 0.1179, 0.0323, 0.6734], ["O", 0.4809, 0.9903, 0.6355], ["O", 0.6624, 0.8401, 0.9667], ["O", 0.4676, 0.6857, 0.8489], ["O", 0.3122, 0.1295, 0.9657], ["O", 0.5108, 0.75, 0.6796], ["O", 0.8431, 0.7738, 0.7701], ["B", 0.835, 0.6979, 0.7445], ["O", 0.6078, 0.1164, 0.8696], ["Y", 0.2948, 0.6968, 0.8269], ["O", 0.3986, 0.0253, 0.6823], ["O", 0.5616, 0.7125, 0.7415], ["O", 0.2256, 0.2816, 0.7509], ["Y", 0.6728, 0.9264, 0.7102], ["O", 0.2803, 0.754, 0.7361], ["B", 0.2515, 0.1454, 0.6623], ["O", 0.1988, 0.3496, 0.636], ["Y", 0.4384, 0.2451, 0.7214], ["O", 0.6659, 0.3406, 0.9642], ["O", 0.6388, 0.8261, 0.6346], ["Y", 0.8348, 0.5105, 0.7014], ["O", 0.6506, 0.1187, 0.673], ["B", 0.9246, 0.3287, 0.7446], ["O", 0.5278, 0.514, 0.6365], ["Y", 0.094, 0.5707, 0.9247], ["B", 0.8757, 0.8291, 0.9521], ["B", 0.5703, 0.183, 0.8477], ["O", 0.3172, 0.2569, 0.6817], ["O", 0.1733, 0.4547, 0.8281], ["O", 0.5151, 0.5781, 0.786], ["O", 0.3719, 0.4285, 0.8472], ["Y", 0.9118, 0.3884, 0.8171], ["O", 0.6971, 0.5514, 0.8912], ["O", 0.8309, 0.1748, 0.6357], ["Y", 0.2053, 0.8611, 0.7071], ["B", 0.3127, 0.0082, 0.839], ["O", 0.8411, 0.6956, 0.9643], ["O", 0.6996, 0.592, 0.7344], ["O", 0.3474, 0.6776, 0.9624], ["B", 0.0698, 0.6684, 0.6495], ["O", 0.1388, 0.3035, 0.8692], ["O", 0.2961, 0.0213, 0.9208], ["O", 0.9475, 0.3498, 0.7727], ["O", 0.2271, 0.0475, 0.7287], ["B", 0.6821, 0.1754, 0.7297], ["Y", 0.1928, 0.3157, 0.9206], ["B", 0.4843, 0.6617, 0.7701], ["B", 0.2966, 0.263, 0.7726], ["O", 0.3056, 0.1419, 0.636], ["O", 0.5318, 0.0217, 0.9644], ["O", 0.8227, 0.1915, 0.7324], ["O", 0.2933, 0.5512, 0.9183], ["O", 0.4253, 0.1477, 0.8429], ["O", 0.3714, 0.2772, 0.9137], ["Y", 0.9916, 0.7369, 0.8041], ["B", 0.9209, 0.9262, 0.7692], ["O", 0.794, 0.6385, 0.6348], ["O", 0.8835, 0.9787, 0.6853], ["O", 0.5345, 0.723, 0.9243], ["O", 0.3213, 0.8922, 0.8451], ["O", 0.3742, 0.6732, 0.6362], ["Y", 0.5923, 0.4278, 0.8042], ["B", 0.6643, 0.0899, 0.95], ["O", 0.049, 0.6681, 0.6787], ["O", 0.7018, 0.3113, 0.6374], ["O", 0.0129, 0.3533, 0.9049], ["O", 0.0133, 0.9714, 0.7937], ["B", 0.9748, 0.9909, 0.6636], ["O", 0.1923, 0.8659, 0.963], ["B", 0.6616, 0.7959, 0.939], ["O", 0.4995, 0.5038, 0.9634], ["B", 0.1476, 0.0647, 0.8067], ["O", 0.1549, 0.3223, 0.9644], ["O", 0.0491, 0.6219, 0.8398], ["O", 0.9555, 0.975, 0.6345], ["B", 0.3952, 0.1648, 0.9135], ["O", 0.8718, 0.6749, 0.853], ["O", 0.9741, 0.9609, 0.9639], ["B", 0.2266, 0.3949, 0.8465], ["B", 0.9832, 0.6486, 0.8636], ["O", 0.2326, 0.204, 0.8003], ["O", 0.7919, 0.8204, 0.928], ["O", 0.9892, 0.4318, 0.7221], ["B", 0.5117, 0.7582, 0.65], ["O", 0.6668, 0.2862, 0.8297], ["O", 0.6662, 0.0854, 0.9195], ["O", 0.1463, 0.8015, 0.6355], ["O", 0.9929, 0.51, 0.9643], ["B", 0.9858, 0.3586, 0.6948], ["B", 0.266, 0.0025, 0.9504], ["B", 0.4849, 0.5723, 0.8473], ["O", 0.5744, 0.0367, 0.7313], ["B", 0.7303, 0.605, 0.8648], ["O", 0.874, 0.3389, 0.6769], ["B", 0.2791, 0.7325, 0.7644], ["B", 0.6049, 0.1303, 0.899], ["O", 0.6652, 0.5136, 0.677], ["Y", 0.3288, 0.4689, 0.673], ["O", 0.1871, 0.7339, 0.7856], ["O", 0.1798, 0.9862, 0.8264], ["O", 0.8201, 0.5252, 0.7966], ["O", 0.4376, 0.2892, 0.7699], ["O", 0.3891, 0.7098, 0.7784]]}, "definitions": "The barrier for holes is the channel's valence edge less the insulator's, and that for electrons is the insulator's conduction edge less the channel's. By our own rule, the glass's valence edge passes over one filled level for every 20 anions, which in oxides usually puts it 0.2 to 0.7 eV under the highest, and with nitrogen can put it further. Its conduction edge passes over up to as many empty levels that are spread over fewer than ten atoms.", "run_times": ["r²SCAN and HSE06 on the channel's crystal (8 atoms): 8 s on 16 vCPUs (Intel Xeon).", "melt, quench and vibrations of the glass with PET-MAD, 6 runs (125 atoms): 1,434 to 1,742 s each on 4 vCPUs (Intel Xeon).", "r²SCAN relaxation of the glass in the DFT code, 6 runs (125 atoms): 213 to 490 s each on 16 vCPUs (AMD EPYC, Intel Xeon).", "levels of the glass in the DFT code, once with HSE06 and twice with dielectric-dependent PBE0, 6 runs (125 atoms): 249 to 910 s each on 16 vCPUs (AMD EPYC, Intel Xeon).", "melt and quench of the insulator on the channel with PET-MAD, 10 runs (290 atoms): 879 to 3,133 s each on 16 vCPUs (AMD EPYC, Intel Xeon).", "r²SCAN relaxation of the stack in the DFT code, 10 runs (386 atoms): 173 to 389 s each on 16 vCPUs (AMD EPYC, Intel Xeon)."]}